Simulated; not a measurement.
{"what": "Modifying a surface, as before an etch: added HF, on GaN(0001), with OH on three in four of the top Ga atoms and H₂O on the rest", "coverage": "2 HF molecules in the cell, which is 1.9 per nm², or 1/6 for each (1×1) cell of the unreconstructed face", "series": "The coverage changes, through 1, 2, 4, 6 and 8 in the cell.", "method": "Plane-wave PAW DFT in our DFT code, with a smooth cutoff centred on 570 eV, a Γ-centred 2×2 mesh, a dipole correction, and Gaussian smearing of 0.02 eV, extrapolated to zero. Slabs and gases were relaxed in r²SCAN+rVV10. RPBE, rev-vdW-DF2 and HSE06 are single points on the r²SCAN+rVV10 structures and lattice, and of those only rev-vdW-DF2 has dispersion. The cell keeps the untreated lattice, so a modified layer can be strained. Energies have no zero-point, thermal or spin–orbit terms, and none is a barrier. Each slab's energy had a search for lower electronic states, spin-polarised ones included (a lighter one in HSE06). Each gas is the lowest of a few shapes, in each functional's own lowest spin, which needn't be the measured ground state.", "starting_surface": "Ga₄₈H₂₄N₄₈O₁₂, over 104.9 Å². The slab was cut from the bulk crystal, with 4 bilayers, and H on three in four of the back's N atoms, which fills its bands. The lowest 2 bilayers and those H are held. The top's arrangement is the lowest in DFT of several that annealing with the learned potential PET-MAD-S proposed. The slab is undoped, so the field of the crystal's spontaneous polarisation isn't screened by carriers.", "search": "Basin hopping with short anneals, on the learned potentials PET-MAD-XS and PET-MAD-S (1.6), which have no spin, tried 3,461 structures, with the added atoms on the surface, in its bonds and beneath it. The lowest structures at a neighbouring coverage (after a further search) and with other added elements were also tried here, first on a learned potential. The structure shown was missed by this coverage's own search, and found by a further search from a neighbouring coverage's lowest. The surface's own atoms could move, but none was added or lost. A structure didn't count if a molecule had come off (but for a hydride that hydrogen bonds hold), if two like added atoms had bonded, if one lay among the held atoms, or if it stood over 6 Å above the starting top. DFT calculated 23 of them and relaxed 21, with PET-MAD-S choosing the optimiser's steps. The lowest in this cell needn't be the real surface's form, nor one that it can reach.", "known_errors": "This surface's values haven't been checked against measurements. On elemental metals, r²SCAN+rVV10 overbound 14 measured adatoms by a mean 12% of their bonds (0.41 eV), and RPBE erred by 5%. Against nine measured enthalpies of reactions among main-group gases, the bare electronic energies were off by a mean 2% (0.16 eV) in r²SCAN+rVV10, 8% in RPBE, 5% in rev-vdW-DF2 and 2% in HSE06. Against four of tungsten's fluorides, which also lack spin–orbit coupling, r²SCAN+rVV10 overbound by a mean 7% (0.9 eV). Removal energies haven't been checked against measurements, and aren't etch rates. They can jump by several eV between coverages, with how well the hole heals. Of about 1,600 whose remaining atoms another calculation also reached, a fifth were over 10% lower with the rest in its lowest known form. RPBE's removal energies can be far below the others'. In one test each on Si, TiN and HfO₂, relaxing the slabs in RPBE at its own volume raised them by 1, 5 and 19% (up to 0.65 eV), which closed under a fifth of that difference. A second search, twice as hard and from another seed, ended over 0.05 eV a cell above or below the first in 3 of 78 plain overlayers, and in 33 of 76 rebuilt layers. Those 33 differed by a median 3% of the mean reaction energy (0.04 eV), and four by over 10%. On the same structures and one k-point, VASP differed from our DFT code by a mean 0.7% in both 173 reaction energies (0.01 eV) and 100 removal energies (0.03 eV). Lower structures can still have been missed. A rebuilt layer's shift of levels depends on the structure that its search ended in, which all the methods share. In 76 such layers a second search moved it by a mean 22% (0.24 eV) in r²SCAN+rVV10, and by up to 2 eV, with a change of sign. It moved 78 plain overlayers' shifts by a mean 4%, and seven of those by 0.05 to 0.5 eV.", "lowest_structure_in_r²SCAN+rVV10": "Back bonds broken in the cell: 7. Added atoms that lie beneath a neighbour, other than H on N, O or a halogen: 0. Atoms other than H, N, O, S and halogens that lie over 1.2 Å from the starting places that they best match: 2 Ga (up to 5.7 Å; 2 lifted by over 1.5 Å, and at most 2.9). Still whole: 0 of the 2 HF. New bonds to the starting surface's terminal groups aren't counted, though those can take part. The starting surface had 2 H₂O more. Formed, and still on the surface: 1 NH₃ (1 bonded to an atom of the surface).", "reaction_energies_eV (negative is downhill)": [{"reaction": "HF(g) → HF(surface, split or whole)", "mean_from_the_starting_surface": {"r²SCAN+rVV10": -1.65, "RPBE": -1.51, "rev-vdW-DF2": -1.41, "HSE06": -1.61}, "methods_on_its_sign": "they agree", "mean_from_1_to_2_in_the_cell": {"r²SCAN+rVV10": -1.2, "RPBE": -0.72, "rev-vdW-DF2": -1.03, "HSE06": -0.94}}], "taking_off_an_atom": {"about": "The energy to take one atom of the surface into the gas, alone or with ligands from within 5 Å. PET-MAD-S ranked up to 12 unlike atoms that have enough within that reach, mostly with only their own and the nearest others, and DFT relaxed what the easiest of those left behind. That had no further search, so each value is an upper bound on its reaction's energy in this cell. A lone atom was taken from a modified site. Bonds and moves are net changes, since a like atom can drop into the hole. Only these products were tried.", "from_this_surface": [{"leaves_as": "NH₃(g)", "its_unpaired_electrons_in_r²SCAN+rVV10": 0, "energy_eV": {"RPBE": 0.7, "rev-vdW-DF2": 1.14, "HSE06": 1.0}, "methods_on_the_sign": "they agree", "bonds_cut": {"Ga–N": 1}, "its_ligands": "It had 3 of its 3 ligands already.", "atoms_tried": 1, "largest_move_of_the_rest_Å": 0.93}]}, "the_modified_layer": {"about": "All in r²SCAN+rVV10, as means over each group. For the surface's own atoms, two numbers are the values before and after the modification. Bonds are judged by distance. A back bond joins two of the starting surface's atoms, other than H and terminal groups, and counts as broken once it's 25% longer or another atom has gone into it. ICOHP (more negative for a stronger covalent bond, and not a bond energy) and the bond order ICOBI come from our DFT code's own, still provisional projection, and compare only between bonds of the same elements. Bader's charges are left out where their basins are in doubt. Löwdin's depend on the projection, and show only trends. The starting surface already has atoms like the added ones, so which count as added, here and in the structure, goes only by matching their places, and differs from the net change. That also counts any contact that has only slipped across our limit for a bond, with hardly a move.", "added_atoms": [{"atoms": "2 F, bonded to 1 Ga", "height_over_those_Å": 1.54, "Bader_charge_e": -0.78, "Löwdin_charge_e": -0.54, "F–Ga": {"length_Å": 1.811, "ICOHP_eV": -6.38, "ICOBI": 0.56}}, {"atoms": "2 H, bonded to 1 N", "height_over_those_Å": 0.36, "Bader_charge_e": 0.38, "Löwdin_charge_e": 0.3, "H–N": {"length_Å": 1.021, "ICOHP_eV": -9.26, "ICOBI": 0.85}}], "net_change_in_the_count_of_H_atoms, by_their_bonds_to_atoms_other_than_H": {"H on N": 7, "H on O": -5}, "lowest_and_highest_added_atom_over_the_starting_top_Å": [-2.71, 1.82], "mean_distance_to_the_nearest_like_added_atom_Å": {"H": 1.83, "F": 3.41}, "the_surface's_atoms": [{"atoms": "1 Ga, bonded to 1 F of the added atoms", "rise_Å": -0.02, "Bader_charge_e": [1.74, 1.77], "change_of_Löwdin_charge_e": 0.07, "back_bonds_an_atom": {"before": 3.0, "kept": 3.0}, "kept_back_bonds": {"to": "N", "length_Å": [1.944, 1.933], "ICOHP_eV": [-5.63, -5.78], "ICOBI": [0.651, 0.669]}}, {"atoms": "1 lifted Ga, bonded to 1 F of the added atoms", "rise_Å": 2.85, "Bader_charge_e": [1.74, 2.06], "change_of_Löwdin_charge_e": 0.27, "back_bonds_an_atom": {"before": 3.0, "kept": 1.0, "broken": 2.0}, "kept_back_bonds": {"to": "N", "length_Å": [1.945, 2.07], "ICOHP_eV": [-5.64, -4.08], "ICOBI": [0.657, 0.449]}}, {"atoms": "2 N, bonded to 1 H of the added atoms", "rise_Å": -0.07, "Bader_charge_e": [-1.66, -1.5], "change_of_Löwdin_charge_e": 0.03, "back_bonds_an_atom": {"before": 4.0, "kept": 3.0, "broken": 1.0}, "kept_back_bonds": {"to": "Ga", "length_Å": [1.942, 1.938], "ICOHP_eV": [-5.75, -5.64], "ICOBI": [0.673, 0.638]}}], "broken_back_bonds_in_the_cell": 7}, "levels_eV": {"about": "The edges are the highest filled and lowest empty levels on the mesh, from the vacuum over the top face. The whole slab's are often states of its untreated back, so the upper half's take only levels with a third or more of their weight above about the starting slab's middle, and can jump by 1 eV or more as a level crosses that share. They are a thin slab's, which may be surface states, and aren't the bulk's ionisation energy or electron affinity.", "edges": {"r²SCAN+rVV10": {"before": {"whole_slab": [-6.54, -3.9], "upper_half": [-6.54, -3.06]}, "after": {"whole_slab": [-6.76, -4.06], "upper_half": [-6.76, -3.19]}}, "HSE06": {"before": {"whole_slab": [-7.14, -3.73], "upper_half": [-7.14, -2.93]}, "after": {"whole_slab": [-7.39, -3.91], "upper_half": [-7.39, -3.08]}}}, "rise_of_the_vacuum_level_over_the_held_atoms'_potential": {"RPBE": 0.16, "rev-vdW-DF2": 0.17, "HSE06": 0.19}}, "other_structures": {"others_that_r²SCAN+rVV10_relaxed_to_within_0.01_to_0.2_eV_a_cell": 4, "some_with_other_sites_or_bonds (which needn't be the next lowest)": [{"r²SCAN+rVV10_energy_above_this_one_eV_a_cell": 0.05, "added_atoms": "2 F bonded to 1 Ga; 2 H bonded to 1 N. Broken bonds of the surface's own: 8. New ones: 1."}, {"r²SCAN+rVV10_energy_above_this_one_eV_a_cell": 0.93, "added_atoms": "2 F bonded to 1 Ga; 2 H bonded to 1 O. Broken bonds of the surface's own: 0."}, {"r²SCAN+rVV10_energy_above_this_one_eV_a_cell": 0.95, "added_atoms": "2 F bonded to 1 Ga; 2 H bonded to 1 N. Broken bonds of the surface's own: 3."}]}, "structure": {"about": "Relaxed in r²SCAN+rVV10, in Cartesian Å, and without its 57 deepest atoms.", "cell": [[11.006, 0.0, 0.0], [-5.503, 9.531, 0.0], [0.0, 0.0, 31.0]], "added": ["F 7.59 1.43 15.55", "F 9.98 1.75 13.14", "H 0.07 7.80 11.03", "H -1.53 8.70 11.03"], "others": ["H 4.96 0.50 16.31", "H 2.56 8.89 16.09", "O 2.22 8.05 15.74", "H 0.47 8.85 15.74", "H 6.15 3.45 15.62", "N 5.27 0.03 15.47", "O 5.43 3.01 15.15", "H -1.03 9.10 15.06", "H 5.11 3.65 14.46", "Ga 6.31 1.34 14.25", "Ga 2.59 8.01 13.98", "H 1.73 1.01 13.62", "H 2.49 3.71 13.59", "H 4.46 5.67 13.56", "H -0.31 4.30 13.56", "H 8.27 2.58 13.50", "H 0.81 6.11 13.45", "H 3.86 1.07 13.41", "O 4.52 4.74 13.27", "O 4.21 7.75 13.26", "O 2.25 0.29 13.23", "O 1.76 3.19 13.22", "O 1.63 9.44 13.20", "O 1.69 6.48 13.20", "O 7.35 2.73 13.19", "O -0.72 5.09 13.18", "O 4.72 1.46 13.11", "Ga 4.52 7.94 11.49", "Ga 1.82 0.11 11.46", "Ga 4.56 4.75 11.43", "Ga 1.82 3.20 11.41", "Ga -0.92 4.86 11.38", "Ga 7.32 0.02 11.37", "Ga 7.37 3.10 11.36", "Ga -0.93 1.62 11.34", "Ga 1.86 6.30 11.33", "Ga 4.60 1.59 11.27", "H -4.06 7.29 11.17", "H 6.96 5.43 11.10", "N -4.64 8.06 10.82", "N 6.39 4.65 10.76", "N 9.16 0.01 10.76", "N 0.90 1.63 10.75", "N -1.83 3.22 10.74", "N 3.67 3.17 10.73", "N 3.69 6.33 10.73", "N 0.92 4.77 10.70", "N 1.01 7.92 10.68", "N 6.42 1.57 10.67", "N 3.60 0.05 10.67", "O -1.79 6.31 10.65", "Ga -4.59 7.95 8.83", "Ga -1.83 6.35 8.82", "Ga 3.67 9.53 8.80", "Ga 0.91 1.60 8.80", "Ga 6.43 4.76 8.80", "Ga -1.83 3.20 8.79", "Ga 3.68 6.35 8.79", "Ga 3.66 3.19 8.79", "Ga 0.92 4.76 8.78", "Ga 0.91 7.93 8.75", "Ga 6.42 1.58 8.75", "Ga -1.85 9.52 8.74", "N 7.33 6.36 8.17", "N 4.59 7.95 8.16", "N 10.09 1.59 8.15", "N 4.60 4.76 8.14", "N 1.81 0.00 8.14", "N 7.34 3.18 8.14", "N -0.92 7.94 8.14", "N 4.58 1.59 8.14", "N 1.84 3.17 8.13", "N -0.92 4.77 8.13", "N 1.84 9.52 8.13", "N 1.85 6.35 8.13"]}, "run_times": ["r²SCAN+rVV10 relaxation of the starting surface in our DFT code, with other functionals' single points (132 atoms): 542 s on 16 vCPUs (AMD EPYC).", "r²SCAN+rVV10 relaxations of a gas in our DFT code, with other functionals' single points, 2 runs (2 to 4 atoms): 56 to 1,851 s each on 8 vCPUs (AMD EPYC).", "relaxations with the treatment undone, on the learned potential PET-MAD-S (1.6): 71 s on 16 vCPUs (Intel Xeon 6975P-C).", "HSE06 single points in our DFT code, from r²SCAN+rVV10's states (132 atoms): 793 s on 32 vCPUs (AMD EPYC).", "basin hopping on the learned potentials PET-MAD-XS and PET-MAD-S (1.6), 4 runs (136 atoms): 1,501 to 2,410 s each on 16 vCPUs (AMD EPYC).", "r²SCAN+rVV10 relaxations of a coverage's candidates in our DFT code, with other functionals' single points, 4 runs (136 atoms): 891 to 3,143 s each on 16 vCPUs (Intel Xeon, Intel Xeon 6975P-C).", "relaxations with a learned potential, and not DFT, 3 runs (136 atoms): 1 to 3 s each on one shared H100.", "r²SCAN+rVV10 relaxations of the surfaces that products leave behind, in our DFT code, with other functionals' single points (132 atoms): 872 s on 16 vCPUs (AMD EPYC 9755).", "HSE06 single points in our DFT code, from r²SCAN+rVV10's states (136 atoms): 67 s on one H100."]}